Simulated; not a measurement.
{"formula": "RbCoRuCl6", "space_group": "C2", "property": "electric field gradients and quadrupole couplings", "method": {"name": "r²SCAN+U+rVV10 (U = 2.3 eV on Co)", "program": "dft", "known_error": "In our tests on 74 crystals, none a known magnet or with a U, 83 quadrupole couplings lay typically 10% from the measured ones, but small ones can be far off, and in four salts with nearly degenerate d orbitals Fe's Mössbauer splittings were mostly 1.6 to 3 times too large."}, "notes": ["The gradients are for atoms at rest. Vzz is the tensor's principal value of largest size. A coupling is the size of eQVzz/h, for the isotope's tabulated quadrupole moment Q (Stone, IAEA, INDC(NDS)-0833, 2021). A site's number counts its element's sites in the structure's order.", "The gradients are those of the magnetic state, whose order, uneven filling of the orbitals or slight distortion can give a site a gradient or an asymmetry that the structure's symmetry forbids. Where it makes a site's atoms differ, the largest is given. An NQR line leaves out the hyperfine field of that order, which would split it.", "The remaining notes are on the crystal's structure and ground state.", "The crystal's structure is within 0.1 Å of space group P312.", "r²SCAN+U+rVV10 can choose the wrong magnetic order, or give one to a crystal that really has none.", "With a U, an order of the d orbitals can distort a crystal far more than it really does."], "caution": "Some of these results are doubtful; see the notes after them.", "values": {"sites": {"Rb": {"Vzz_1e21_V_per_m2": -4.15, "asymmetry": 0.0, "isotope": "87Rb", "quadrupole_coupling_size_MHz": 13.4, "highest_NQR_line_MHz": 6.69}, "Co": {"Vzz_1e21_V_per_m2": 8.09, "asymmetry": 0.26, "isotope": "59Co", "quadrupole_coupling_size_MHz": 82.2, "highest_NQR_line_MHz": 17.5}, "Ru": {"Vzz_1e21_V_per_m2": -18.7, "asymmetry": 0.44, "isotope": "101Ru", "quadrupole_coupling_size_MHz": 208, "highest_NQR_line_MHz": 60.3}, "Cl1": {"Vzz_1e21_V_per_m2": -13.2, "asymmetry": 0.96, "Vzz_axis": "at 89° to its shortest bond (to Ru)", "isotope": "35Cl", "quadrupole_coupling_size_MHz": 26.2, "highest_NQR_line_MHz": 15.0}, "Cl2": {"Vzz_1e21_V_per_m2": 12.4, "asymmetry": 0.59, "Vzz_axis": "towards a neighbouring Ru", "isotope": "35Cl", "quadrupole_coupling_size_MHz": 24.4, "highest_NQR_line_MHz": 12.9}, "Cl3": {"Vzz_1e21_V_per_m2": 12.6, "asymmetry": 0.94, "Vzz_axis": "towards a neighbouring Ru", "isotope": "35Cl", "quadrupole_coupling_size_MHz": 25.0, "highest_NQR_line_MHz": 14.2}}}, "structure": {"cell": {"a": 6.212, "b": 10.74, "c": 7.334, "beta": 90.46}, "sites": [["Rb", "2a", 0, 0, 0], ["Co", "2b", 0, 0.6691, 0.5], ["Ru", "2b", 0, 0.3334, 0.5], ["Cl", "4c", 0.1293, 0.4975, 0.689], ["Cl", "4c", 0.1737, 0.1872, 0.6869], ["Cl", "4c", 0.1869, 0.8223, 0.6853]], "relaxed_in": "r²SCAN+U+rVV10 (U = 2.3 eV on Co)", "starting_structure": "a calculated one from the Alexandria database"}, "ground_state": {"method": "r²SCAN+U+rVV10", "program": "dft", "energy_above_hull_meV_per_atom": 50, "magnetic_order": "antiferromagnetic", "kind_of_order_is_decided_in_this_method": false}, "notes_on_the_results": {"notes": ["By Löwdin's projections, Cl1's p orbital along the axis of Vzz holds 1.97 electrons, and the two across it 1.76 each on average; Cl2's p orbital along the axis of Vzz holds 1.67 electrons, and the two across it 1.90 each on average; Cl3's p orbital along the axis of Vzz holds 1.68 electrons, and the two across it 1.91 each on average. These counts move charge from anions to cations, so they compare only between sites with like neighbours, and to about 0.03 electron. In our tests such counts followed large changes of a gradient, but not always those of about 10%.", "Where the asymmetry is near 1, Vzz's sign and axis say little.", "The remaining notes are on the crystal's structure and ground state.", "The crystal's relaxation began in space group P312 with 9 atoms in the primitive cell, and didn't keep that symmetry.", "The magnetic order is undecided, since the lowest states are too close to rank with confidence.", "The gap depends on the order: in r²SCAN+U+rVV10 and on the same k-points, another state, with a net moment of 2.0 μB per formula unit, has a gap that is 0.12 eV narrower.", "The electrons with a U may settle in several states, and this is the lowest that a search found in this cell.", "The crystal has moments on Ru, which has no U, and in our tests on such compounds the gap in r²SCAN+U+rVV10 was typically a third of HSE06's.", "The ground state leaves out spin–orbit coupling, which is strong on Ru, and can change or remove the moments, and with them the order and any gap."]}, "run_times": {"this_property": ["r²SCAN+U+rVV10 single point with electric field gradients (18 atoms, 80 k-points, spin-polarised): 67 s on 16 vCPUs (Intel Xeon).", "r²SCAN+U+rVV10 single point (18 atoms, 80 k-points, spin-polarised): 88 s on 16 vCPUs (Intel Xeon).", "Together these used 41 vCPU-minutes."]}}